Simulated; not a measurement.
{"formula": "Hf4Ni15Al", "space_group": "P4/mmm", "property": "magnetic ground state among collinear orders", "method": {"name": "r²SCAN", "program": "dft", "known_error": "On metals of V to Ni other than oxides and halides in our tests, it told rightly whether a magnet has a net moment or is an antiferromagnet in 82 of 96, made strong magnets' net moments 14% too large on average, and gave moments to 13 of 22 that have no magnetic order. Its competing phases and elements may have used any of our builds. Put on one zero, their energies agreed within 0.13 meV per atom in nine of ten, but about one magnetic run in fifty ended in another state."}, "notes": ["The moments are spins alone, and a site's is that within a sphere whose radius is about 0.4 of its atom's shortest bond.", "A label such as Ni1 counts that element's sites, in the structure's order.", "The values with spin–orbit coupling rest on a further run, with no atom moved and the spins started along c. All the others leave it out.", "Moments that are too large can reverse the polarisation's sign, as they do in iron.", "In our tests r²SCAN made most magnetic metals' net moments too large, a few by over half. A weak moment can be several times too large, and even a large one may not be real."], "caution": "Some of these results are doubtful; see the notes after them.", "structure": {"cell": {"a": 3.674, "c": 18.158}, "sites": [["Hf", "2g", 0, 0, 0.192], ["Hf", "2g", 0, 0, 0.3973], ["Ni", "1c", 0.5, 0.5, 0], ["Ni", "2e", 0, 0.5, 0.5], ["Ni", "2h", 0.5, 0.5, 0.1946], ["Ni", "2h", 0.5, 0.5, 0.3986], ["Ni", "4i", 0, 0.5, 0.0917], ["Ni", "4i", 0, 0.5, 0.2962], ["Al", "1a", 0, 0, 0]], "relaxed_in": "r²SCAN", "starting_structure": "a calculated one from the Alexandria database"}, "values": {"magnetic_order": "ferromagnetic", "kind_of_order_is_decided_in_this_method": false, "net_moment_μB_per_formula_unit": 0.25, "magnetisation_T": 0.012, "site_moments_μB": {"Ni1": 0.15, "Ni5": 0.05}, "spin_polarisation_at_fermi_level_percent": -63, "with_spin_orbit": {"sizes_of_spin_moments_μB": {"Ni": {"from": 0.0, "to": 0.17}}, "net_spin_moment_μB_per_formula_unit": 0.29}, "without_it_on_the_same_k_points": {"sizes_of_spin_moments_μB": {"Ni": {"from": 0.0, "to": 0.18}}, "net_spin_moment_μB_per_formula_unit": 0.3}, "list_of_orders": [{"order": "spins opposed in all of the Ni1–Ni1 pairs at 18.14 Å", "energy_meV_per_magnetic_atom": -8.6}, {"order": "parallel spins", "energy_meV_per_magnetic_atom": -5.3}, {"order": "no moments", "energy_meV_per_magnetic_atom": 0}]}, "ground_state": {"method": "r²SCAN", "program": "dft", "energy_above_hull_meV_per_atom": 14}, "notes_on_the_results": {"notes": ["By their coarse meshes of k-points, the list's energies can be several meV off.", "The polarisation is averaged over about 0.1 eV, and is negative since it favours the minority spin.", "The magnetic order is undecided, since the lowest states are too close to rank with confidence. The values are for one of them. DFT often gives a metal weak moments that the real one lacks, so this one's may not be real.", "No state is clearly lower than this one, of those found from ten collinear starts. The list's distances and energies, per magnetic atom, are from rougher runs with fewer k-points, on the structure relaxed from parallel spins. With the two compared states relaxed and with the full k-points, the best other state lies within 0.1 meV per magnetic atom of it. One rougher run, whose opposed spins are slight within the atomic spheres, ended 2.2 meV per magnetic atom above parallel spins, and isn't counted among the other states. The atoms that count as magnetic here are 7% of the Ni."]}}